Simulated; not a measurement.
{"formula": "SiO2", "space_group": "C222_1", "property": "point defect", "of": {"defect": "interstitial Si"}, "method": {"name": "r²SCAN supercell at one k-point, searched from several starting structures in PBEsol, corrected for its size, and set against HSE06's band edges", "program": "VASP 6.6.1, with our DFT code for the band edges and the permittivity, and pydefect 0.10.1 for the correction"}, "notes": ["Charges from +4 to 0 were calculated, in a supercell of 48 atoms whose images lie 9.6 Å apart. There, at one mean-value k-point, away from Γ, VASP relaxed 20 defect structures with PBEsol, and then, with r²SCAN, the best at each charge that the defect held. A relaxation stops, often at its first step in the second functional, once it is predicted to gain under 4 meV more in the first or 8 meV in the second, and that gain is counted. One that runs out of steps may have up to 50 meV left. The size correction (after Kumagai and Oba) uses a static permittivity of 3.8 to 3.9 by axis.", "Each charge's spin was chosen at a k-point that splits degenerate levels, and in PBEsol unless another came close there, so a higher one may be the true one. Only its likeliest places were calculated, so a lower one may have been missed. Only the nearest neighbours are listed, so longer bonds may be left out.", "The remaining notes are on the crystal's structure and ground state.", "The gap in r²SCAN is typically 20 to 30% too narrow, by our tests."], "caution": "Some of these results are doubtful; see the notes after them.", "values": {"stable_charges": null, "transition_levels": null, "formation_energy_with_fermi_level_at_valence_band_top_eV": null, "formation_energy_with_fermi_level_in_mid_gap_eV": null}, "structure": {"cell": {"a": 4.933, "b": 8.82, "c": 8.209}, "sites": [["Si", "8c", 0.0906, 0.1639, 0.4372], ["O", "4a", 0.809, 0, 0], ["O", "4b", 0, 0.1542, 0.25], ["O", "8c", 0.161, 0.2181, 0.9515]], "relaxed_in": "r²SCAN", "starting_structure": "a calculated one from the Materials Project"}, "ground_state": {"method": "r²SCAN", "program": "our DFT code", "energy_above_hull_meV_per_atom": 9, "magnetic_order": "none"}, "notes_on_the_results": {"notes": ["The band edges are HSE06's, by our DFT code, 7.5 eV apart. Aligned by the mean electrostatic potential, HSE06's valence-band top lies 0.88 eV below r²SCAN's, and its conduction-band bottom 0.27 eV above r²SCAN's, whose gap is 6.34 eV with the supercell's settings. Unless it is said below, a deep level stays put while those edges move, so its depth changes by that edge's shift.", "The defect's levels aren't settled, since at a charge of +4, +3, +2 and 0 the whole cell rearranged. Started from the same rearrangement, the perfect supercell gains nothing that matters in PBEsol, so the rearrangement is the defect's own, and reaches too far for this cell.", "The study goes on without counting those runs of the defect, so none of the numbers below is settled. That leaves no calculated state at a charge of +4, +3 and 0, though one there may be stable. It may lie far lower, so any formation energy below may be far too high, and any charge beyond those that were calculated is a guess. As the Fermi level rises through the gap, the defect's charge goes from +2 to +1, then 0. (+2/+1) lies 3.23 eV above the valence-band top and 4.26 eV below the conduction-band bottom. (+1/0) isn't settled: at a charge of 0, a state that holds its electron may be missing. It isn't known whether the defect can turn negative.", "At a charge of +2, it has 2 O at 1.96 Å. At a charge of +1, with one unpaired electron and 77% of the atoms' spin on one Si, it has 2 O at 2.02 to 2.11 Å.", "Formation energy, not settled: 4.46 eV with the Fermi level in mid-gap (−2.52 eV at the valence-band top and 7.95 eV or less at the conduction-band bottom), under the conditions of growth that favour the defect most, with a chemical potential, counted from the element at 0 K, of 0.00 eV for Si, in equilibrium with elemental Si. Under the conditions that favour it least, it costs 6.84 eV more. Where the energy is below zero, the defect would form until it had moved the Fermi level.", "At a charge of +2 the defect can capture an electron from the conduction-band bottom, which frees 4.26 eV. Its luminescence isn't settled, since its levels aren't, so these numbers are only for information. The atoms then move, by 8.6 amu^½ Å in mass-weighted distance, and give 1.60 eV to phonons, so the emission peaks at 2.65 eV. Of that relaxation, 0.32 eV is the correction for the cell's size, mostly for the ions' polarisation beyond it. The motion and its forces are only those within the cell. By the forces that set off that motion, the phonons' mean energy is 56 meV, and so the Huang–Rhys factor is 29. That makes the band 0.71 eV wide at half its height in the cold, and 0.79 eV at 300 K. The two states' parabolas cross 1.1 eV up, which is the classical barrier to capture without light. Any error in HSE06's gap passes into these energies.", "At a charge of +4, +3, +2 and 0 at least one starting structure didn't settle, or rearranged the whole cell, and is left out.", "These further numbers aren't settled. States at a charge of +4, +3, +2 and 0 aren't counted, since the whole cell rearranged. If they are counted, then by r²SCAN's own states, at +4, +3, +2, +1 and 0, the metastable (+1/0) lies 3.17 eV above the valence-band top, (+2/0) lies 3.36 eV above the valence-band top, the uncounted state at a charge of +4 misses being stable by 0.51 eV and the uncounted state at a charge of +3 misses being stable by 0.23 eV. The formation energy in mid-gap is then 3.88 eV, under the conditions of growth that favour the defect most.", "The remaining notes are on the crystal's structure and ground state.", "The crystal's relaxation began in space group P2_1 with 12 atoms in the primitive cell, and ended within 0.03 Å of the higher symmetry of space group C222_1.", "The crystal lies 9 meV per atom above another structure of this formula, a measured one (COD 9005017) in space group P3_221."], "on_the_method": {"known_error": "This sort of defect wasn't checked systematically, but donors' levels deeper than 0.1 eV were 0.4 eV from measured ones on average, and anion vacancies' 0.6 eV; formation energies were 0.5 eV off for Schottky and Frenkel pairs, nearly all in halides, and a like calculation of neutral oxygen vacancies was 0.8 eV off."}}, "run_times": {"this_property": ["Our DFT code, r²SCAN single point, 2 runs (12 atoms): 14 s (48 k-points) and 34 s (256 k-points) on 4 vCPUs (AMD EPYC).", "Our DFT code, HSE06 single point with band energies (12 atoms, 32 k-points, bands at 1 k-point): 30 s on 16 vCPUs (AMD EPYC).", "Our DFT code, r²SCAN single point with band energies (12 atoms, 108 k-points, bands at 4 k-points): 21 s on 4 vCPUs (AMD EPYC).", "Our DFT code, r²SCAN DFPT Γ-point phonons, permittivity and Born charges with their ground state (12 atoms, 48 k-points, further k-points of its own for the field's response): 19 s on 16 vCPUs (AMD EPYC).", "pydefect, finite-size charge corrections, 21 runs: 2 to 3 s each on 4 vCPUs (AMD EPYC), summing to 43 s.", "Its runs, timed or not, include those on the perfect crystal, and any on an element, but not those behind its hull of competing phases."]}}